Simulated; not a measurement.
{"series": "H replaced by X (8.8 per nm², or 2 for each (1×1) cell of the unreconstructed face), on Ge(110), with one H on each top Ge atom", "what_changes": "the halogen X", "about": "These values are gathered from the members' own records, and the series may have further members that aren't given here. A pair of members is compared in the methods that have both. The methods disagree on it if two put it in opposite orders, each by more than any stated margin, and it's otherwise too close to tell if one is within that margin. Signs are counted likewise. A percentage is null where the mean size is within the margin. Agreement between methods doesn't show that they're right.", "quantities": [{"quantity": "the mean energy of H(surface) + HX(g) → X(surface) + H₂(g), in eV", "methods_and_checks": ["r²SCAN+rVV10, on the lowest structures that a search on learned potentials and DFT's relaxations found. A mean or a change counts from the starting surface. RPBE, rev-vdW-DF2 and HSE06 are single points on the r²SCAN+rVV10 structures and lattice, and of those only rev-vdW-DF2 has dispersion. The cell keeps the untreated lattice, so a modified layer can be strained. Energies have no zero-point, thermal or spin–orbit terms, and none is a barrier. Against measurements, r²SCAN+rVV10 overbound atoms on metals by a mean 12% of their bonds (28% for halogens), where RPBE erred by 5%, and its shifts of levels were off by 38%. Both missed our marks. No binding energy was checked on a semiconductor."], "members": [{"member": "F", "note": "The added atoms lie on the surface, and break none of its back bonds.", "r²SCAN+rVV10": -0.27, "RPBE": -0.16, "rev-vdW-DF2": -0.27, "HSE06": -0.05}, {"member": "Cl", "note": "The added atoms lie on the surface, and break none of its back bonds.", "r²SCAN+rVV10": -0.49, "RPBE": -0.17, "rev-vdW-DF2": -0.49, "HSE06": -0.23}, {"member": "Br", "note": "Back bonds broken in the cell, besides those of the atoms that were exchanged: 3. Added atoms that lie beneath a neighbour: 0. Atoms other than H, N, O, S and halogens that lie over 1.2 Å from the starting places that they best match: 6 Ge (up to 4.1 Å). New bonds among the surface's own atoms: 3 Ge–Ge.", "r²SCAN+rVV10": -0.63, "RPBE": -0.32, "rev-vdW-DF2": -0.65, "HSE06": -0.36}, {"member": "I", "note": "Back bonds broken in the cell, besides those of the atoms that were exchanged: 3. Added atoms that lie beneath a neighbour: 0. Atoms other than H, N, O, S and halogens that lie over 1.2 Å from the starting places that they best match: 6 Ge (up to 4.3 Å; 3 lifted by over 1.5 Å, and at most 1.5). New bonds among the surface's own atoms: 3 Ge–Ge.", "r²SCAN+rVV10": -0.67, "RPBE": -0.23, "rev-vdW-DF2": -0.69, "HSE06": -0.34}], "agreement": {"margin": 0.03, "all methods": {"on_each_member's_sign": {"agree": 4, "disagree": 0}, "on_each_pair's_order": {"agree": 4, "disagree": 1, "too_close_to_tell": 1}}, "RPBE against r²SCAN+rVV10": {"on_each_member's_sign": {"agree": 4, "disagree": 0}, "on_each_pair's_order": {"agree": 4, "disagree": 1, "too_close_to_tell": 1}, "mean_difference": 0.295, "mean_absolute_difference_as_percent_of_the_mean_size": 57.3, "mean_absolute_difference_in_changes_between_members_as_percent_of_their_mean_size": 74.6}, "rev-vdW-DF2 against r²SCAN+rVV10": {"on_each_member's_sign": {"agree": 4, "disagree": 0}, "on_each_pair's_order": {"agree": 6, "disagree": 0}, "mean_difference": -0.01, "mean_absolute_difference_as_percent_of_the_mean_size": 1.9, "mean_absolute_difference_in_changes_between_members_as_percent_of_their_mean_size": 6.0}, "HSE06 against r²SCAN+rVV10": {"on_each_member's_sign": {"agree": 4, "disagree": 0}, "on_each_pair's_order": {"agree": 5, "disagree": 0, "too_close_to_tell": 1}, "mean_difference": 0.27, "mean_absolute_difference_as_percent_of_the_mean_size": 52.4, "mean_absolute_difference_in_changes_between_members_as_percent_of_their_mean_size": 25.4}}}, {"quantity": "the rise of the vacuum level over the slab's inside, in eV", "methods_and_checks": [{"for": ["F", "Cl"], "about": "r²SCAN+rVV10, on the lowest structures that a search on learned potentials and DFT's relaxations found. A mean or a change counts from the starting surface. RPBE, rev-vdW-DF2 and HSE06 are single points on the r²SCAN+rVV10 structures and lattice, and of those only rev-vdW-DF2 has dispersion. The cell keeps the untreated lattice, so a modified layer can be strained. Energies have no zero-point, thermal or spin–orbit terms, and none is a barrier. Against measurements, r²SCAN+rVV10 overbound atoms on metals by a mean 12% of their bonds (28% for halogens), where RPBE erred by 5%, and its shifts of levels were off by 38%. Both missed our marks. No binding energy was checked on a semiconductor."}, {"for": ["Br", "I"], "about": "r²SCAN+rVV10, on the lowest structures that a search on learned potentials and DFT's relaxations found. A mean or a change counts from the starting surface. RPBE, rev-vdW-DF2 and HSE06 are single points on the r²SCAN+rVV10 structures and lattice, and of those only rev-vdW-DF2 has dispersion. The cell keeps the untreated lattice, so a modified layer can be strained. Energies have no zero-point, thermal or spin–orbit terms, and none is a barrier. Against measurements, r²SCAN+rVV10 overbound atoms on metals by a mean 12% of their bonds (28% for halogens), where RPBE erred by 5%, and its shifts of levels were off by 38%. Both missed our marks. No binding energy was checked on a semiconductor. A rebuilt layer's shift of levels depends on the structure that its search ended in, which all the methods share. In 76 such layers a second search moved it by a mean 22% (0.24 eV) in r²SCAN+rVV10, and by up to 2 eV, with a change of sign. It moved 78 plain overlayers' shifts by a mean 4%, and seven of those by 0.05 to 0.5 eV."}], "members": [{"member": "F", "r²SCAN+rVV10": 2.59, "RPBE": 2.41, "rev-vdW-DF2": 2.49, "HSE06": 2.71}, {"member": "Cl", "r²SCAN+rVV10": 1.85, "RPBE": 1.73, "rev-vdW-DF2": 1.74, "HSE06": 1.93}, {"member": "Br", "r²SCAN+rVV10": 1.44, "RPBE": 1.31, "rev-vdW-DF2": 1.31, "HSE06": 1.5}, {"member": "I", "r²SCAN+rVV10": 0.98, "RPBE": 0.85, "rev-vdW-DF2": 0.87, "HSE06": 1.03}], "agreement": {"margin": 0.03, "all methods": {"on_each_member's_sign": {"agree": 4, "disagree": 0}, "on_each_pair's_order": {"agree": 6, "disagree": 0}}, "RPBE against r²SCAN+rVV10": {"on_each_member's_sign": {"agree": 4, "disagree": 0}, "on_each_pair's_order": {"agree": 6, "disagree": 0}, "mean_difference": -0.14, "mean_absolute_difference_as_percent_of_the_mean_size": 8.2, "mean_absolute_difference_in_changes_between_members_as_percent_of_their_mean_size": 3.4}, "rev-vdW-DF2 against r²SCAN+rVV10": {"on_each_member's_sign": {"agree": 4, "disagree": 0}, "on_each_pair's_order": {"agree": 6, "disagree": 0}, "mean_difference": -0.112, "mean_absolute_difference_as_percent_of_the_mean_size": 6.6, "mean_absolute_difference_in_changes_between_members_as_percent_of_their_mean_size": 1.7}, "HSE06 against r²SCAN+rVV10": {"on_each_member's_sign": {"agree": 4, "disagree": 0}, "on_each_pair's_order": {"agree": 6, "disagree": 0}, "mean_difference": 0.0775, "mean_absolute_difference_as_percent_of_the_mean_size": 4.5, "mean_absolute_difference_in_changes_between_members_as_percent_of_their_mean_size": 4.4}}}, {"quantity": "the energy to take off GeX(g), in eV", "methods_and_checks": ["r²SCAN+rVV10. Each value is one local removal from the lowest structure that a search found, with ligands from within 5 Å. What stays behind was only relaxed, so a value is an upper bound, and can jump by several eV between members with the atom that was within reach and how well its hole heals. All the methods share those structures, so their agreement doesn't make such a jump a trend in etching. None has been checked against a measurement. RPBE, rev-vdW-DF2 and HSE06 are single points on the r²SCAN+rVV10 structures and lattice, and of those only rev-vdW-DF2 has dispersion. The cell keeps the untreated lattice, so a modified layer can be strained. Energies have no zero-point, thermal or spin–orbit terms, and none is a barrier."], "members": [{"member": "F", "note": "Bonds cut: 3 Ge–Ge. It had 1 of its 1 ligand already.", "r²SCAN+rVV10": 3.99, "RPBE": 2.62, "rev-vdW-DF2": 3.22, "HSE06": 3.64}, {"member": "Cl", "note": "Bonds cut: 3 Ge–Ge. It had 1 of its 1 ligand already. Its own record lists a doubt.", "r²SCAN+rVV10": 3.73, "RPBE": 1.72, "rev-vdW-DF2": 2.79, "HSE06": 3.26}, {"member": "Br", "note": "Bonds cut: 3 Ge–Ge. It had 1 of its 1 ligand already. Its own record lists a doubt.", "r²SCAN+rVV10": 4.01, "RPBE": 2.39, "rev-vdW-DF2": 3.23, "HSE06": 3.64}, {"member": "I", "note": "Bonds cut: 3 Ge–Ge. It had 1 of its 1 ligand already. Its own record lists a doubt.", "r²SCAN+rVV10": 3.67, "RPBE": 1.5, "rev-vdW-DF2": 2.78, "HSE06": 3.16}], "agreement": {"margin": 0.03, "all methods": {"on_each_member's_sign": {"agree": 4, "disagree": 0}, "on_each_pair's_order": {"agree": 4, "disagree": 0, "too_close_to_tell": 2}}, "RPBE against r²SCAN+rVV10": {"on_each_member's_sign": {"agree": 4, "disagree": 0}, "on_each_pair's_order": {"agree": 5, "disagree": 0, "too_close_to_tell": 1}, "mean_difference": -1.79, "mean_absolute_difference_as_percent_of_the_mean_size": 46.6, "mean_absolute_difference_in_changes_between_members_as_percent_of_their_mean_size": 218.0}, "rev-vdW-DF2 against r²SCAN+rVV10": {"on_each_member's_sign": {"agree": 4, "disagree": 0}, "on_each_pair's_order": {"agree": 4, "disagree": 0, "too_close_to_tell": 2}, "mean_difference": -0.845, "mean_absolute_difference_as_percent_of_the_mean_size": 21.9, "mean_absolute_difference_in_changes_between_members_as_percent_of_their_mean_size": 48.4}, "HSE06 against r²SCAN+rVV10": {"on_each_member's_sign": {"agree": 4, "disagree": 0}, "on_each_pair's_order": {"agree": 5, "disagree": 0, "too_close_to_tell": 1}, "mean_difference": -0.425, "mean_absolute_difference_as_percent_of_the_mean_size": 11.0, "mean_absolute_difference_in_changes_between_members_as_percent_of_their_mean_size": 45.3}}}, {"quantity": "the energy to take off GeX₂(g), in eV", "methods_and_checks": ["r²SCAN+rVV10. Each value is one local removal from the lowest structure that a search found, with ligands from within 5 Å. What stays behind was only relaxed, so a value is an upper bound, and can jump by several eV between members with the atom that was within reach and how well its hole heals. All the methods share those structures, so their agreement doesn't make such a jump a trend in etching. None has been checked against a measurement. RPBE, rev-vdW-DF2 and HSE06 are single points on the r²SCAN+rVV10 structures and lattice, and of those only rev-vdW-DF2 has dispersion. The cell keeps the untreated lattice, so a modified layer can be strained. Energies have no zero-point, thermal or spin–orbit terms, and none is a barrier."], "members": [{"member": "F", "note": "Bonds cut: 3 Ge–Ge and 1 Ge–F. It had 1 of its 2 ligands, and took 1 from other atoms. Its own record lists a doubt.", "r²SCAN+rVV10": 2.06, "RPBE": 0.31, "rev-vdW-DF2": 0.99, "HSE06": 1.64}, {"member": "Cl", "note": "Bonds cut: 3 Ge–Ge and 1 Ge–Cl. It had 1 of its 2 ligands, and took 1 from other atoms. Its own record lists a doubt.", "r²SCAN+rVV10": 2.23, "RPBE": -0.45, "rev-vdW-DF2": 1.06, "HSE06": 1.46}, {"member": "Br", "note": "Bonds cut: 3 Ge–Ge and 1 Ge–Br. It had 1 of its 2 ligands, and took 1 from other atoms. Its own record lists a doubt.", "r²SCAN+rVV10": 2.84, "RPBE": 0.55, "rev-vdW-DF2": 1.84, "HSE06": 2.13}, {"member": "I", "note": "Bonds cut: 1 Ge–I and 3 Ge–Ge. It had 1 of its 2 ligands, and took 1 from other atoms.", "r²SCAN+rVV10": 1.98, "RPBE": -0.53, "rev-vdW-DF2": 1.14, "HSE06": 1.05}], "agreement": {"margin": 0.03, "all methods": {"on_each_member's_sign": {"agree": 2, "disagree": 2}, "on_each_pair's_order": {"agree": 3, "disagree": 3}}, "RPBE against r²SCAN+rVV10": {"on_each_member's_sign": {"agree": 2, "disagree": 2}, "on_each_pair's_order": {"agree": 5, "disagree": 1}, "mean_difference": -2.31, "mean_absolute_difference_as_percent_of_the_mean_size": 101.3, "mean_absolute_difference_in_changes_between_members_as_percent_of_their_mean_size": 109.5}, "rev-vdW-DF2 against r²SCAN+rVV10": {"on_each_member's_sign": {"agree": 4, "disagree": 0}, "on_each_pair's_order": {"agree": 4, "disagree": 2}, "mean_difference": -1.02, "mean_absolute_difference_as_percent_of_the_mean_size": 44.8, "mean_absolute_difference_in_changes_between_members_as_percent_of_their_mean_size": 38.5}, "HSE06 against r²SCAN+rVV10": {"on_each_member's_sign": {"agree": 4, "disagree": 0}, "on_each_pair's_order": {"agree": 5, "disagree": 1}, "mean_difference": -0.708, "mean_absolute_difference_as_percent_of_the_mean_size": 31.1, "mean_absolute_difference_in_changes_between_members_as_percent_of_their_mean_size": 57.8}}}, {"quantity": "the energy to take off GeX₄(g), in eV", "methods_and_checks": ["r²SCAN+rVV10. Each value is one local removal from the lowest structure that a search found, with ligands from within 5 Å. What stays behind was only relaxed, so a value is an upper bound, and can jump by several eV between members with the atom that was within reach and how well its hole heals. All the methods share those structures, so their agreement doesn't make such a jump a trend in etching. None has been checked against a measurement. RPBE, rev-vdW-DF2 and HSE06 are single points on the r²SCAN+rVV10 structures and lattice, and of those only rev-vdW-DF2 has dispersion. The cell keeps the untreated lattice, so a modified layer can be strained. Energies have no zero-point, thermal or spin–orbit terms, and none is a barrier."], "members": [{"member": "F", "note": "Bonds cut: 3 Ge–F and 3 Ge–Ge. It had 1 of its 4 ligands, and took 3 from other atoms. Its own record lists a doubt.", "r²SCAN+rVV10": 2.68, "RPBE": 0.69, "rev-vdW-DF2": 1.51, "HSE06": 2.29}, {"member": "Cl", "note": "Bonds cut: 3 Ge–Ge and 3 Ge–Cl. It had 1 of its 4 ligands, and took 3 from other atoms.", "r²SCAN+rVV10": 2.3, "RPBE": -0.87, "rev-vdW-DF2": 1.09, "HSE06": 1.16}, {"member": "Br", "note": "Bonds cut: 3 Ge–Br and 3 Ge–Ge. It had 1 of its 4 ligands, and took 3 from other atoms. Its own record lists a doubt.", "r²SCAN+rVV10": 3.63, "RPBE": 0.52, "rev-vdW-DF2": 2.45, "HSE06": 2.61}, {"member": "I", "note": "Bonds cut: 3 Ge–I and 3 Ge–Ge. It had 1 of its 4 ligands, and took 3 from other atoms. Its own record lists a doubt.", "r²SCAN+rVV10": 3.05, "RPBE": -0.71, "rev-vdW-DF2": 1.9, "HSE06": 1.64}], "agreement": {"margin": 0.03, "all methods": {"on_each_member's_sign": {"agree": 2, "disagree": 2}, "on_each_pair's_order": {"agree": 4, "disagree": 2}}, "RPBE against r²SCAN+rVV10": {"on_each_member's_sign": {"agree": 2, "disagree": 2}, "on_each_pair's_order": {"agree": 4, "disagree": 2}, "mean_difference": -3.01, "mean_absolute_difference_as_percent_of_the_mean_size": 103.2, "mean_absolute_difference_in_changes_between_members_as_percent_of_their_mean_size": 123.2}, "rev-vdW-DF2 against r²SCAN+rVV10": {"on_each_member's_sign": {"agree": 4, "disagree": 0}, "on_each_pair's_order": {"agree": 6, "disagree": 0}, "mean_difference": -1.18, "mean_absolute_difference_as_percent_of_the_mean_size": 40.4, "mean_absolute_difference_in_changes_between_members_as_percent_of_their_mean_size": 4.4}, "HSE06 against r²SCAN+rVV10": {"on_each_member's_sign": {"agree": 4, "disagree": 0}, "on_each_pair's_order": {"agree": 5, "disagree": 1}, "mean_difference": -0.99, "mean_absolute_difference_as_percent_of_the_mean_size": 34.0, "mean_absolute_difference_in_changes_between_members_as_percent_of_their_mean_size": 72.9}}}]}